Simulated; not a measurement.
{"fragment": "CH3CH", "formula": "C2H4", "face": "Mo(321)", "about": "Part of a network of reactions for the thermal atomic layer deposition of Mo on itself. The slab was cut from the crystal at rev-vdW-DF2's lattice (a = 3.149 Å), and is 8.2 Å thick, with its lowest 45% of atoms held. It has narrow (110) terraces, between close-packed steps. In rev-vdW-DF2's tests of this slab with Cl, CO and an adatom, a finer k-mesh than the energies' moved an energy of adsorption by up to 0.02 eV (0.9%), a wider cell (where the site was the same) by 0.010 eV (0.5%), and more held layers by 0.007 eV (0.4%), where the percentages are of those energies' mean size.", "method": "Plane-wave PAW DFT. rev-vdW-DF2 made the structures and vibrations, from starts that learned potentials proposed, and r²SCAN+rVV10, optB88-vdW and RPBE are single points on those structures. optB88-vdW is close kin to rev-vdW-DF2, so their agreement shows little, and RPBE has no dispersion, so it binds large fragments too weakly. A star marks what is adsorbed. Each fragment is alone in its cell on a clean face, where a film that grows is crowded and rough. Energies are electronic, with no zero-point energy unless they say so. The slab is Mo66, with its lowest 30 atoms held, in a cell of 1.11 nm² by 25 Å, with a dipole correction. Its k-mesh is 2×2 shifted for structures and 3×3 for energies, which are extrapolated from a Gaussian smearing of 0.2 eV. Each energy had a search for lower electronic states. rev-vdW-DF2's also tested for a magnet, and the other methods have spin only where it found one. Free molecules and solids were relaxed in rev-vdW-DF2 too, in cells and meshes of their own, and each method has one cutoff for them and the slab. Atoms count as bonded within 1.22 times the sum of their covalent radii plus 0.1 Å, and hollows of different stacking aren't told apart. Wavenumbers are with the slab held still, so by the reduced mass the stretch of a bond to one of its atoms is too low, by up to about half where that atom is much the lighter.", "search": "The learned potential PET-MAD relaxed 40 starts, which were made by docking it at random sites. It then tried 16 changes to the lowest. Another learned potential relaxed 96 more starts. DFT relaxed 5 of the proposed structures.", "known_errors": ["Against 9 binding energies of H, O and small molecules on Ru, Rh and Ir, derived from measurements, the mean absolute error was 0.33 eV (29% of the mean size) in rev-vdW-DF2, 0.49 (43%) in r²SCAN+rVV10, 0.33 (29%) in optB88-vdW and 0.29 (25%) in RPBE. In rev-vdW-DF2, all of them were too strong. RPBE's error is mostly that of NH₃ and two alkanes, which it binds too weakly or not at all. In rev-vdW-DF2, 7 differences between them of over 0.2 eV (0.61 on average) were 25% off, and 100% had the right sign. So rev-vdW-DF2 missed our pass mark (0.2 eV and 25%, with differences under 50% off and 85% right in sign). Trends between faces are barely tested. No measured case had a halogen, a precursor or a large ligand, or was on Mo or a compound.", "A random 75 early fragments were searched again, about three times as hard and from another seed. In rev-vdW-DF2 that found a state over 0.1 eV lower (3% of a mean formation energy) in 6 of them, by at most 0.8 eV. The larger ones among them had had about 50 to 65 starts on PET-MAD, where later ones have 112."], "first_starts_that_became_something_else_on_PET-MAD": {"CHC* + 3 H*": 1, "C2H2* + 2 H*": 1}, "formation_energy_eV": {"reaction": "2 CH4(g) → CH3CH* + 2 H2(g)", "rev-vdW-DF2": 0.89, "r²SCAN+rVV10": 0.9, "optB88-vdW": 0.98, "RPBE": 1.72, "range": "0.83 eV, 74% of their mean size (0.09 eV without RPBE)", "signs": "agree"}, "in_rev-vdW-DF2": {"bonded": "C to 3 Mo; H to 1 Mo (×2); C to 1 Mo", "bonds_to_the_slab_Å": {"C1–Mo(s)": [2.17, 2.22, 2.27], "H2–Mo(s)": [2.0], "C3–Mo(s)": [2.58], "H4–Mo(s)": [2.09]}, "own_bonds_Å": {"C1–H2": 1.16, "C1–C3": 1.52, "C3–H4": 1.15, "C3–H5": 1.1, "C3–H6": 1.1}, "bader_charge_e": -0.77, "bader_charges_e": {"C1": -0.71, "H2": -0.05, "C3": -0.03, "H4": -0.04, "H5": 0.03, "H6": 0.03}, "work_function_eV": {"clean": 4.45, "with_it": 4.17}, "d_band_centre_of_the_bonded_atoms_when_clean_eV": -0.17, "largest_move_of_a_slab_atom_Å": 0.13, "wavenumbers_cm-1": "139 170 245 293 310 447 557 957 971 1037 1285 1341 1390 1489 2374 2398 2926 2986", "poses_and_their_eV_above_it_on_the_structures_mesh": [["C to 3 Mo; H to 1 Mo (×2); C to 1 Mo", 0.0], ["C to 3 Mo; C to 1 Mo; H to 1 Mo", 0.04], ["C to 3 Mo; H to 1 Mo (×2); C to 1 Mo", 0.05], ["C to 4 Mo; H to 1 Mo (×2); C to 1 Mo", 0.26]], "structure_Å": "C1 0.00 0.00 1.20; H2 0.93 -0.36 1.78; C3 -1.19 -0.60 1.92; H4 -2.02 -0.98 1.21; H5 -1.74 0.13 2.54; H6 -0.93 -1.49 2.52; Mo(s) -1.12 -0.66 -0.65; Mo(s) 1.86 -0.21 0.02; Mo(s) -0.15 1.83 0.05"}, "run_times": ["a search for a fragment's poses with the learned potential PET-MAD (72 atoms): 114 s on 16 vCPUs (AMD EPYC).", "relaxations with a learned potential, and not DFT (72 atoms): 12 s on one shared H100.", "rev-vdW-DF2 relaxation of a slab, 6 runs (66 to 72 atoms): 29 to 181 s each on 16 vCPUs (AMD EPYC, Intel Xeon).", "rev-vdW-DF2 single point on a slab, with a search for lower electronic states, 3 runs (66 to 72 atoms): 16 to 557 s each on 16 vCPUs (AMD EPYC, Intel Xeon).", "r²SCAN+rVV10 single point on a slab, with a search for lower electronic states, 2 runs (66 to 72 atoms): 117 to 156 s each on 16 vCPUs (AMD EPYC).", "optB88-vdW single point on a slab, with a search for lower electronic states, 2 runs (66 to 72 atoms): 36 to 50 s each on 16 vCPUs (AMD EPYC).", "RPBE single point on a slab, with a search for lower electronic states, 2 runs (66 to 72 atoms): 34 to 126 s each on 16 vCPUs (AMD EPYC, Intel Xeon).", "rev-vdW-DF2 force constants of an adsorbate by finite differences in the DFT code (72 atoms): 1,140 s on 16 vCPUs (Intel Xeon)."]}